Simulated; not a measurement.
{"formula": "HfZr2Mn8Al", "space_group": "P3m1", "property": "relaxed structure and formation energy", "method": {"name": "r²SCAN", "program": "dft", "known_error": "On magnetic metals in our tests, it missed measured formation enthalpies by 0.08 eV per atom and volumes by 2% on average. Its competing phases and elements may have used any of our builds. Put on one zero, their energies agreed within 0.13 meV per atom in nine of ten, but about one magnetic run in fifty ended in another state."}, "notes": ["A learned potential took the relaxation's first steps, and DFT finished it. No distortion of lower symmetry was looked for, except any that an order of spins or orbitals brings, so the crystal may be unstable against one.", "The values with spin–orbit coupling rest on a further run, with no atom moved and the spins started along c. All the others leave it out.", "The hull is built from a list of measured and predicted phases of these elements, in the same method. Most of those were relaxed by a learned potential and then loosely by DFT, which in a few left the potential's cell as it was.", "In our tests the cohesive energies of 22 transition metals missed by 0.4 eV per atom on average, and a compound carries its elements' errors in proportion.", "The states at the Fermi level are averaged over about 0.1 eV.", "A label such as Zr1 counts that element's sites, in the structure's order.", "Our list of phases has no other structure of this formula, so none was compared.", "A non-collinear magnetic order, of which none was calculated, may be lower.", "r²SCAN can give a metal moments that are too large, or that the real one lacks, and can choose the wrong order.", "r²SCAN's large moments on Mn made several metals' volumes over 5% too large in our tests."], "caution": "Some of these results are doubtful; see the notes after them.", "structure": {"cell": {"a": 5.141, "c": 8.194}, "sites": [["Hf", "1a", 0, 0, 0], ["Zr", "1a", 0, 0, 0.3635], ["Zr", "1b", "1/3", "2/3", 0.5165], ["Mn", "1c", "2/3", "1/3", 0.4343], ["Mn", "1c", "2/3", "1/3", 0.9359], ["Mn", "3d", 0.4953, 0.5047, 0.183], ["Mn", "3d", 0.8379, 0.1621, 0.6915], ["Al", "1b", "1/3", "2/3", 0.8799]], "relaxed_in": "r²SCAN", "before_relaxation": {"source": "a calculated one, made by putting other elements into a structure from the Materials Project or the Crystallography Open Database and relaxing it with the learned potential PET-OMat", "space_group": "P3m1", "cell": {"a": 4.856, "c": 8.056}, "sites": [["Hf", "1a", 0, 0, 0], ["Zr", "1a", 0, 0, 0.3768], ["Zr", "1b", "1/3", "2/3", 0.5165], ["Mn", "1c", "2/3", "1/3", 0.4388], ["Mn", "1c", "2/3", "1/3", 0.9404], ["Mn", "3d", 0.4937, 0.5063, 0.1866], ["Mn", "3d", 0.8377, 0.1623, 0.699], ["Al", "1b", "1/3", "2/3", 0.8816]]}}, "values": {"formation_energy_eV_per_atom": -0.157, "energy_above_hull_meV_per_atom": 41, "cohesive_energy_eV_per_atom": 4.09, "band_gap_eV": 0.0, "states_at_fermi_level_per_eV_per_atom": 0.65, "unenhanced_sommerfeld_coefficient_mJ_per_K2_per_mol_of_atoms": 1.53, "density_g_per_cm3": 7.32, "volume_Å3_per_atom": 15.63, "magnetic_order": "antiferromagnetic", "kind_of_order_is_decided_in_this_method": true, "net_moment_μB_per_formula_unit": 0.0, "formation_energy_with_spin_orbit_eV_per_atom": -0.159, "band_gap_with_spin_orbit_eV": 0.0, "states_at_fermi_level_with_spin_orbit_per_eV_per_atom": 0.65, "dimensions_of_bonding": 3, "is_polar": true, "nearest_neighbours_Å": {"Mn–Mn": 2.5, "Mn–Al": 2.87, "Hf–Mn": 2.91, "Zr–Mn": 2.94}, "neighbours": {"Hf": "12 Mn (3 at 2.91, 6 at 2.98 and 3 at 3.01 Å), 1 Zr at 2.98 Å and 3 Al at 3.13 Å", "Zr1": "12 Mn (6 at 2.97, 3 at 3.02 and 3 at 3.05 Å), 1 Hf at 2.98 Å and 3 Zr at 3.22 Å", "Zr2": "12 Mn (6 at 2.94, 3 at 3.04 and 3 at 3.09 Å), 1 Al at 2.98 Å and 3 Zr at 3.22 Å", "Mn1": "6 Mn (3 at 2.56 and 3 at 2.60 Å) and 6 Zr (3 at 3.02 and 3 at 3.04 Å) [icosahedron]", "Mn2": "6 Mn (3 at 2.52 and 3 at 2.54 Å), 3 Al at 3.00 Å and 3 Hf at 3.01 Å [icosahedron]", "Mn3": "6 Mn at 2.50 to 2.64 Å, 1 Al at 2.87 Å, 3 Zr (2 at 2.97 and 1 at 3.09 Å) and 2 Hf at 2.98 Å [icosahedron]", "Mn4": "6 Mn at 2.50 to 2.64 Å, 1 Hf at 2.91 Å, 3 Zr (2 at 2.94 and 1 at 3.05 Å) and 2 Al at 3.00 Å [icosahedron]", "Al": "12 Mn (3 at 2.87 and 9 at 3.00 Å), 1 Zr at 2.98 Å and 3 Hf at 3.13 Å"}, "lowest_mixture_of_other_formulas": [{"formula": "HfMn2", "space_group": "P6_3/mmc", "share_of_atoms": 0.25, "formation_energy_eV_per_atom": -0.192, "structure_is_from": "the Materials Project"}, {"formula": "ZrMn2", "space_group": "P6_3/mmc", "share_of_atoms": 0.25, "formation_energy_eV_per_atom": -0.171, "structure_is_from": "the Materials Project"}, {"formula": "ZrMnAl", "space_group": "Cmcm", "share_of_atoms": 0.25, "formation_energy_eV_per_atom": -0.431, "structure_is_from": "our own calculations"}, {"formula": "Mn", "share_of_atoms": 0.25}], "energy_above_that_mixture_meV_per_atom": 41}, "notes_on_the_results": {"notes": ["The formation energy is relative to hcp Hf, ω-Zr (lower in r²SCAN than its usual form), antiferromagnetic δ-Mn (lower in r²SCAN than its usual form) and fcc Al.", "In its magnetic order, a distortion strains the crystal by up to 1.4% and shifts atoms by up to 0.07 Å, which is averaged out in the structure that is given."]}, "run_times": {"relaxation_and_ground_state": ["The learned potential PET-OMat, first guess at the structure, which DFT may not use (12 atoms): 8 s on 4 vCPUs (Intel Xeon).", "r²SCAN single point, 4 runs (12 atoms, spin-polarised): from 66 s (196 k-points, light settings) to 6.3 min (75 k-points) on 4 vCPUs, summing to 10 min.", "r²SCAN single point (12 atoms, 243 k-points, spin-polarised, light settings): 5.4 min on 16 vCPUs (AMD EPYC).", "r²SCAN relaxation (12 atoms, 288 k-points, spin-polarised, 8 steps): 2.5 min on 4 vCPUs (Intel Xeon 6975P-C).", "r²SCAN relaxation, 17 runs (spin-polarised): from 18 s (12 atoms, 240 k-points, 3 steps) to 3.9 min (24 atoms, 144 k-points, 9 steps) on 16 vCPUs (AMD EPYC), summing to 21 min.", "r²SCAN single point, 21 runs (12 atoms): from 16 s (243 k-points, light settings) to 67 s (600 k-points, spin-polarised) on 4 vCPUs, summing to 13 min.", "r²SCAN single point, 53 runs (spin-polarised): from 14 s (24 atoms, 144 k-points, light settings) to 87 s (24 atoms, 240 k-points) on 16 vCPUs (AMD EPYC), summing to 30 min.", "r²SCAN single point with band energies (24 atoms, 240 k-points, bands at 191 k-points, spin-polarised): 2.8 min on 16 vCPUs (AMD EPYC).", "r²SCAN single point with density of states (24 atoms, 54 k-points, 432-point k-mesh for the density of states, spin-polarised): 68 s on 16 vCPUs (AMD EPYC).", "r²SCAN+SOC single point with density of states (24 atoms, 54 k-points, 432-point k-mesh for the density of states): 3.0 min on 16 vCPUs (AMD EPYC).", "Together these used 19 vCPU-hours."]}}